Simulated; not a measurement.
{"formula": "KPuO2", "space_group": "R-3m", "property": "Bader charges", "method": {"name": "r²SCAN+U (U = 1 eV on Pu), with Bader's analysis of the density", "program": "our DFT code", "known_error": "In our tests on over 100 crystals, our DFT code's and VASP's mean charges of an element differed by 0.01 e in the median, and by about 0.3 e at most, in perchlorates, where our DFT code's match a calculation with all the electrons."}, "notes": ["A Bader charge is not an oxidation state: in a salt it's usually smaller, and in an alloy it also counts how the atoms share the space.", "Our own script averages the atoms' charges, and gives any maximum of the density on a bond between two like atoms of a non-metal or metalloid to those atoms.", "The values leave out spin–orbit coupling.", "The remaining notes are on the crystal's structure and ground state.", "With spin–orbit coupling a gap in r²SCAN+U is usually too narrow, so it needn't be nearer the real one than the gap without.", "r²SCAN+U can choose the wrong magnetic order, or give one to a crystal that really has none."], "caution": "The crystal's structure or ground state is in some doubt; see the notes after the results.", "values": {"mean_charges_e": {"K": 0.8, "Pu": 2.0, "O": -1.4}, "mean_basin_volumes_Å3": {"K": 19.3, "Pu": 18.9, "O": 15.8}}, "structure": {"cell": {"a": 3.61, "c": 18.593}, "sites": [["K", "3a", 0, 0, 0], ["Pu", "3b", 0, 0, 0.5], ["O", "6c", 0, 0, 0.2304]], "relaxed_in": "r²SCAN+U (U = 1 eV on Pu)", "starting_structure": "a calculated one from the Alexandria database"}, "ground_state": {"method": "r²SCAN+U", "program": "our DFT code", "energy_above_hull_meV_per_atom": 0, "magnetic_order": "antiferromagnetic"}, "notes_on_the_results": {"notes": ["The remaining notes are on the crystal's structure and ground state.", "The ground state's moments on plutonium are the spins alone, without the orbital moments that spin–orbit coupling brings. The real moments on plutonium, and their order, may be quite different, or they may vanish.", "An order of the f orbitals strains the crystal by up to 0.8%, which is averaged out in the structure that is given."]}, "run_times": {"this_property": ["Our DFT code, r²SCAN+U single point with Bader charges (8 atoms, 288 k-points, spin-polarised): 55 s on 16 vCPUs (Intel Xeon)."]}}